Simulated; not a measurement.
{"material": "amorphous Hf₀.₉Mg₀.₁O₁.₉ on SiGe₃", "family": "amorphous insulators on silicon, germanium and other cubic channels", "design": {"channel": "SiGe3", "host": "Hf", "guest": "Mg", "share": 0.1, "nitrogen": 0}, "what": "one periodic stack of amorphous Hf₀.₉Mg₀.₁O₁.₉ and SiGe₃(001), with two interfaces", "formula": "Hf37Mg4Ge64O94Si24", "method": "A stack is periodic, with two abrupt interfaces on SiGe₃(001), and has no native oxide, interlayer, hydrogen or fixed charge. The insulator has just enough extra anions to take the electrons of the faces' cut bonds. The channel is an unstrained, ordered cell of eight atoms, and not a random alloy. The insulator was melted and quenched between the faces by the learned potential PET-MAD, with every mass set to 25 u, under restraints that keep the channel whole, its back bonds free of anions, the anions apart and the film unpolarised. Then r²SCAN relaxed it for up to about eight steps at one k-point, with the channel's inner planes held, and lined up the two sides by the potentials at their atoms. The insulator's edges are medians over 6 cells of the glass alone, which PET-MAD quenched and r²SCAN relaxed. They are from PBE0 with 1/ε∞ of exact exchange, in one snapshot of PET-MAD's zero-point and 300 K vibrations. The channel's edges are HSE06's at r²SCAN's lattice, with the valence edge raised as spin–orbit coupling raises r²SCAN's. The code is our DFT code, but for the channel's lattice and spin–orbit shift and the glass's ε∞, which are VASP's.", "check_against_measurements": {"summary": "This method failed its check, against internal photoemission from one group on 12 channels and photoemission from seven groups on silicon. Between channels, a change in the insulator's conduction edge over the channel's valence edge was 0.68 eV off (root mean square), where 0.5 was allowed and predicting no change gives 0.70. A change of insulator was 0.69 eV off for electrons, against 0.64, and 0.87 for holes, against 0.92. Without silica, both were about twice as far off as predicting no change. Against internal photoemission, the conduction edges of insulators other than silica lay 0.5 eV too low on silicon, on average, and 0.5 eV too high on germanium. Barriers for holes were 0.7 eV too high on average, and Al₂O₃'s and HfO₂'s on silicon 0.9 to 2.3 eV too high. Nine of the alloy channels weren't compared, SiGe among them. The channel's gap, which the barrier for electrons subtracts, is unchecked, as are the density, the permittivity and the bonds.", "properties": {}}, "caveats": ["The potential feels no long-range field, and it sets where the ions near the interface end up, and so the interface's dipole. Melting eight pairs again in r²SCAN moved their mean barriers by up to 0.7 eV, and the standard errors leave that out.", "A stack has a gap if r²SCAN gives it over 0.3 eV at its one k-point. The others are averaged in, and the mean is unsound if they are the majority.", "By our own rule, a cell is partly crystallised if its cations' strongest Bragg peak is over half a perfect crystal's. Glassy ones have 0.15 to 0.4 of it, and some lie between.", "The hybrid's gaps of these glasses can miss those of real films by about 2 eV either way. Silica's is 9.9 eV against a measured 8.9 (Afanas'ev and Stesmans, 2000)."], "this_stack": {"electron_barrier_ev": 2.02, "hole_barrier_ev": 3.155, "r2scan_gap_at_one_k_point_ev": 0.493}, "mean_of_all_stacks": {"electron_barrier_ev": 2.287, "hole_barrier_ev": 2.888, "percent_with_a_gap": 90.0}, "partly_crystallised": false, "strongest_bragg_peak_of_the_cations": 0.216, "mean_atom_of_the_channel_faces": {"bonds_to_insulator_anions": 2.0, "bonds_to_insulator_cations": 0.0, "bonds_along_the_face": 0.0, "share_with_under_four_bonds": 0.062}, "largest_force_left_ev_angstrom": 0.1, "quench_ps": 13.8, "structure_from_learned_potential": {"lattice_angstrom": [[11.229, 0.0, 0.0], [0.0, 11.229, 0.0], [0.0, 0.0, 30.065]], "sites_fractional": [["Ge", 0.9932, 0.0031, 0.4698], ["Ge", 0.2291, 0.2462, 0.4604], ["Ge", 0.0284, 0.5003, 0.4695], ["Ge", 0.2314, 0.7356, 0.4633], ["Ge", 0.52, 0.0216, 0.4692], ["Ge", 0.738, 0.229, 0.4633], ["Ge", 0.5376, 0.5028, 0.4746], ["Ge", 0.7708, 0.7937, 0.4643], ["Ge", 0.3724, 0.1203, 0.4209], ["Ge", 0.3852, 0.6151, 0.4254], ["Ge", 0.8762, 0.1192, 0.4169], ["Ge", 0.8732, 0.6223, 0.4267], ["Si", 0.1311, 0.385, 0.4135], ["Si", 0.1251, 0.8851, 0.421], ["Si", 0.6322, 0.3766, 0.4193], ["Si", 0.6269, 0.8896, 0.4173], ["Si", 0.2506, 0.9989, 0.374], ["Si", 0.2584, 0.5065, 0.373], ["Si", 0.7501, 0.0016, 0.3712], ["Si", 0.7535, 0.5012, 0.3754], ["Ge", 0.0009, 0.2538, 0.3733], ["Ge", 0.9995, 0.7507, 0.3769], ["Ge", 0.4992, 0.2521, 0.3755], ["Ge", 0.5017, 0.7513, 0.3765], ["Ge", 0.1264, 0.1236, 0.3268], ["Ge", 0.3736, 0.3764, 0.3268], ["Ge", 0.1264, 0.6236, 0.3268], ["Ge", 0.3736, 0.8764, 0.3268], ["Ge", 0.6264, 0.1236, 0.3268], ["Ge", 0.8736, 0.3764, 0.3268], ["Ge", 0.6264, 0.6236, 0.3268], ["Ge", 0.8736, 0.8764, 0.3268], ["Ge", 0.0014, 0.9986, 0.2791], ["Ge", 0.2486, 0.2514, 0.2791], ["Ge", 0.0014, 0.4986, 0.2791], ["Ge", 0.2486, 0.7514, 0.2791], ["Ge", 0.5014, 0.9986, 0.2791], ["Ge", 0.7486, 0.2514, 0.2791], ["Ge", 0.5014, 0.4986, 0.2791], ["Ge", 0.7486, 0.7514, 0.2791], ["Ge", 0.3736, 0.1236, 0.2324], ["Ge", 0.3736, 0.6236, 0.2324], ["Ge", 0.8736, 0.1236, 0.2324], ["Ge", 0.8736, 0.6236, 0.2324], ["Si", 0.1264, 0.3764, 0.2324], ["Si", 0.1264, 0.8764, 0.2324], ["Si", 0.6264, 0.3764, 0.2324], ["Si", 0.6264, 0.8764, 0.2324], ["Si", 0.2486, 0.9986, 0.1867], ["Si", 0.2486, 0.4986, 0.1867], ["Si", 0.7486, 0.9986, 0.1867], ["Si", 0.7486, 0.4986, 0.1867], ["Ge", 0.0014, 0.2514, 0.1867], ["Ge", 0.0014, 0.7514, 0.1867], ["Ge", 0.5014, 0.2514, 0.1867], ["Ge", 0.5014, 0.7514, 0.1867], ["Ge", 0.1264, 0.1236, 0.1401], ["Ge", 0.3736, 0.3764, 0.1401], ["Ge", 0.1264, 0.6236, 0.1401], ["Ge", 0.3736, 0.8764, 0.1401], ["Ge", 0.6264, 0.1236, 0.1401], ["Ge", 0.8736, 0.3764, 0.1401], ["Ge", 0.6264, 0.6236, 0.1401], ["Ge", 0.8736, 0.8764, 0.1401], ["Ge", 0.0016, 0.0001, 0.0922], ["Ge", 0.2444, 0.2511, 0.0939], ["Ge", 0.9987, 0.499, 0.0895], ["Ge", 0.2449, 0.752, 0.0908], ["Ge", 0.5055, 0.9955, 0.0934], ["Ge", 0.7475, 0.2505, 0.0918], ["Ge", 0.5011, 0.4989, 0.0903], ["Ge", 0.7533, 0.7447, 0.0911], ["Ge", 0.3688, 0.1178, 0.0523], ["Ge", 0.361, 0.6169, 0.0441], ["Ge", 0.8611, 0.1127, 0.0456], ["Ge", 0.8795, 0.6257, 0.0389], ["Si", 0.1214, 0.3686, 0.0446], ["Si", 0.1308, 0.8877, 0.0444], ["Si", 0.6293, 0.3723, 0.0439], ["Si", 0.6234, 0.8658, 0.047], ["Si", 0.2801, 0.9865, 0.0005], ["Si", 0.2595, 0.4695, 0.9991], ["Si", 0.7581, 0.9657, 0.001], ["Si", 0.7289, 0.5151, 0.9982], ["Ge", 0.0032, 0.2245, 0.0029], ["Ge", 0.9936, 0.7863, 0.9946], ["Ge", 0.4694, 0.2604, 0.0068], ["Ge", 0.4766, 0.7604, 0.001], ["O", 0.1209, 0.8553, 0.8345], ["O", 0.4364, 0.2475, 0.7949], ["O", 0.2515, 0.0603, 0.9564], ["O", 0.6912, 0.466, 0.7583], ["Hf", 0.7286, 0.2957, 0.7365], ["Hf", 0.6587, 0.5583, 0.8153], ["Hf", 0.7338, 0.6724, 0.7247], ["Hf", 0.0729, 0.072, 0.6188], ["O", 0.4367, 0.4788, 0.9093], ["O", 0.55, 0.6843, 0.5945], ["O", 0.5264, 0.4252, 0.5245], ["Hf", 0.4428, 0.8243, 0.7619], ["O", 0.469, 0.974, 0.5194], ["O", 0.8063, 0.3752, 0.6762], ["O", 0.7069, 0.8448, 0.7162], ["O", 0.9556, 0.055, 0.5252], ["Hf", 0.777, 0.15, 0.6265], ["Hf", 0.34, 0.8823, 0.6393], ["O", 0.2101, 0.157, 0.7529], ["O", 0.0159, 0.1817, 0.9486], ["O", 0.4638, 0.9915, 0.9028], ["O", 0.8134, 0.9429, 0.7883], ["O", 0.2702, 0.8857, 0.7679], ["O", 0.5168, 0.012, 0.7544], ["O", 0.0468, 0.9674, 0.7527], ["Hf", 0.946, 0.4751, 0.7039], ["O", 0.1959, 0.5115, 0.9535], ["O", 0.8528, 0.1325, 0.7444], ["O", 0.3064, 0.4145, 0.7389], ["O", 0.6316, 0.4409, 0.8689], ["Hf", 0.6155, 0.1299, 0.9168], ["O", 0.0206, 0.4121, 0.5181], ["O", 0.5046, 0.9723, 0.6284], ["O", 0.364, 0.576, 0.679], ["O", 0.5383, 0.877, 0.8213], ["O", 0.4523, 0.8537, 0.6966], ["O", 0.3125, 0.7321, 0.6026], ["O", 0.5172, 0.3557, 0.7114], ["O", 0.1513, 0.0524, 0.8768], ["O", 0.444, 0.2073, 0.5867], ["O", 0.297, 0.3118, 0.5068], ["O", 0.3302, 0.753, 0.8617], ["Hf", 0.0276, 0.1906, 0.8808], ["O", 0.3466, 0.662, 0.7672], ["O", 0.4789, 0.1853, 0.956], ["O", 0.9557, 0.8112, 0.6972], ["O", 0.3693, 0.8777, 0.9906], ["Hf", 0.3637, 0.2406, 0.7369], ["O", 0.3415, 0.0536, 0.8317], ["O", 0.9763, 0.9262, 0.6082], ["O", 0.567, 0.6754, 0.7602], ["O", 0.6359, 0.6204, 0.4912], ["Hf", 0.4376, 0.3851, 0.8516], ["O", 0.4299, 0.14, 0.6869], ["O", 0.0142, 0.1027, 0.6797], ["O", 0.9984, 0.3789, 0.8987], ["Hf", 0.1214, 0.8146, 0.7317], ["O", 0.6073, 0.6846, 0.869], ["O", 0.624, 0.1374, 0.4872], ["O", 0.0862, 0.5666, 0.6782], ["O", 0.8982, 0.5939, 0.7485], ["O", 0.8653, 0.2526, 0.8524], ["Hf", 0.9369, 0.6469, 0.8152], ["O", 0.7596, 0.4991, 0.9444], ["O", 0.7236, 0.262, 0.925], ["O", 0.9064, 0.8684, 0.4813], ["Hf", 0.1968, 0.6556, 0.5575], ["Hf", 0.0301, 0.1972, 0.7379], ["Hf", 0.7047, 0.4838, 0.6388], ["O", 0.4922, 0.4868, 0.8022], ["Hf", 0.8099, 0.3867, 0.8901], ["O", 0.6712, 0.1977, 0.7897], ["O", 0.9319, 0.1936, 0.5977], ["O", 0.8636, 0.8778, 0.9854], ["Hf", 0.1759, 0.016, 0.8055], ["O", 0.9191, 0.0374, 0.8749], ["O", 0.7455, 0.5175, 0.5755], ["Hf", 0.2335, 0.6578, 0.8199], ["O", 0.712, 0.8289, 0.518], ["O", 0.7156, 0.0529, 0.5796], ["O", 0.0942, 0.6795, 0.7761], ["O", 0.6735, 0.0534, 0.8556], ["O", 0.0958, 0.1776, 0.4818], ["O", 0.8042, 0.7689, 0.5917], ["O", 0.0505, 0.7985, 0.9403], ["O", 0.6516, 0.1848, 0.6828], ["Hf", 0.3021, 0.3072, 0.5719], ["Hf", 0.4736, 0.5282, 0.7339], ["O", 0.1462, 0.22, 0.576], ["O", 0.4994, 0.7334, 0.9418], ["Hf", 0.99, 0.2389, 0.5342], ["Hf", 0.5228, 0.0893, 0.8154], ["Hf", 0.8223, 0.1073, 0.8154], ["O", 0.482, 0.2123, 0.8733], ["O", 0.2913, 0.5048, 0.5767], ["Hf", 0.5792, 0.5693, 0.9216], ["O", 0.2217, 0.2785, 0.8867], ["Hf", 0.682, 0.6785, 0.5539], ["Hf", 0.578, 0.9977, 0.6886], ["O", 0.907, 0.3406, 0.751], ["O", 0.0867, 0.3426, 0.7011], ["Mg", 0.6765, 0.3651, 0.5485], ["O", 0.6883, 0.0163, 0.9591], ["O", 0.6112, 0.5811, 0.6858], ["O", 0.2099, 0.8233, 0.6779], ["O", 0.3142, 0.3408, 0.6434], ["Hf", 0.2223, 0.4539, 0.6829], ["O", 0.1342, 0.6132, 0.4903], ["O", 0.0818, 0.5928, 0.8569], ["O", 0.8323, 0.5178, 0.8412], ["Hf", 0.4743, 0.8235, 0.8822], ["Hf", 0.5074, 0.2696, 0.647], ["Mg", 0.5384, 0.0506, 0.5698], ["O", 0.3606, 0.3699, 0.9916], ["Hf", 0.4214, 0.583, 0.6163], ["Hf", 0.9418, 0.7541, 0.6305], ["O", 0.8895, 0.7831, 0.8573], ["Hf", 0.1581, 0.4551, 0.8928], ["O", 0.6063, 0.5906, 0.9902], ["O", 0.7652, 0.0081, 0.6695], ["O", 0.6761, 0.2942, 0.6094], ["Hf", 0.8623, 0.9542, 0.7231], ["Mg", 0.7254, 0.8419, 0.8294], ["O", 0.0515, 0.6759, 0.5895], ["O", 0.2366, 0.0101, 0.619], ["Hf", 0.0137, 0.8868, 0.8842], ["O", 0.2592, 0.783, 0.5179], ["O", 0.7622, 0.6999, 0.7945], ["O", 0.8079, 0.2827, 0.5137], ["O", 0.8361, 0.6072, 0.6643], ["O", 0.0321, 0.149, 0.8085], ["O", 0.2797, 0.4869, 0.8421], ["Hf", 0.3216, 0.1166, 0.898], ["O", 0.5274, 0.4434, 0.6239], ["Mg", 0.835, 0.9314, 0.554]]}, "structure_after_r2scan": {"lattice_angstrom": [[11.229, 0.0, 0.0], [0.0, 11.229, 0.0], [0.0, 0.0, 30.065]], "sites_fractional": [["Ge", 0.9935, 0.0062, 0.4666], ["Ge", 0.229, 0.2441, 0.4604], ["Ge", 0.0312, 0.4999, 0.4679], ["Ge", 0.2297, 0.7367, 0.4618], ["Ge", 0.5237, 0.0194, 0.4689], ["Ge", 0.7359, 0.2322, 0.4622], ["Ge", 0.5387, 0.5109, 0.4741], ["Ge", 0.7787, 0.7915, 0.4619], ["Ge", 0.3733, 0.1185, 0.422], ["Ge", 0.3836, 0.6171, 0.4254], ["Ge", 0.8745, 0.1234, 0.4163], ["Ge", 0.8751, 0.6191, 0.426], ["Si", 0.1343, 0.3838, 0.4135], ["Si", 0.1261, 0.8857, 0.42], ["Si", 0.6312, 0.3812, 0.4195], ["Si", 0.63, 0.8872, 0.4181], ["Si", 0.2527, 0.9992, 0.3734], ["Si", 0.2591, 0.5065, 0.3724], ["Si", 0.7497, 0.0018, 0.371], ["Si", 0.7537, 0.5007, 0.3745], ["Ge", 0.0022, 0.2549, 0.3726], ["Ge", 0.0014, 0.7504, 0.376], ["Ge", 0.4992, 0.2526, 0.3756], ["Ge", 0.5028, 0.7518, 0.376], ["Ge", 0.1264, 0.1236, 0.3268], ["Ge", 0.3736, 0.3764, 0.3268], ["Ge", 0.1264, 0.6236, 0.3268], ["Ge", 0.3736, 0.8764, 0.3268], ["Ge", 0.6264, 0.1236, 0.3268], ["Ge", 0.8736, 0.3764, 0.3268], ["Ge", 0.6264, 0.6236, 0.3268], ["Ge", 0.8736, 0.8764, 0.3268], ["Ge", 0.0014, 0.9986, 0.2791], ["Ge", 0.2486, 0.2514, 0.2791], ["Ge", 0.0014, 0.4986, 0.2791], ["Ge", 0.2486, 0.7514, 0.2791], ["Ge", 0.5014, 0.9986, 0.2791], ["Ge", 0.7486, 0.2514, 0.2791], ["Ge", 0.5014, 0.4986, 0.2791], ["Ge", 0.7486, 0.7514, 0.2791], ["Ge", 0.3736, 0.1236, 0.2324], ["Ge", 0.3736, 0.6236, 0.2324], ["Ge", 0.8736, 0.1236, 0.2324], ["Ge", 0.8736, 0.6236, 0.2324], ["Si", 0.1264, 0.3764, 0.2324], ["Si", 0.1264, 0.8764, 0.2324], ["Si", 0.6264, 0.3764, 0.2324], ["Si", 0.6264, 0.8764, 0.2324], ["Si", 0.2486, 0.9986, 0.1867], ["Si", 0.2486, 0.4986, 0.1867], ["Si", 0.7486, 0.9986, 0.1867], ["Si", 0.7486, 0.4986, 0.1867], ["Ge", 0.0014, 0.2514, 0.1867], ["Ge", 0.0014, 0.7514, 0.1867], ["Ge", 0.5014, 0.2514, 0.1867], ["Ge", 0.5014, 0.7514, 0.1867], ["Ge", 0.1264, 0.1236, 0.1401], ["Ge", 0.3736, 0.3764, 0.1401], ["Ge", 0.1264, 0.6236, 0.1401], ["Ge", 0.3736, 0.8764, 0.1401], ["Ge", 0.6264, 0.1236, 0.1401], ["Ge", 0.8736, 0.3764, 0.1401], ["Ge", 0.6264, 0.6236, 0.1401], ["Ge", 0.8736, 0.8764, 0.1401], ["Ge", 0.0012, 0.0008, 0.0924], ["Ge", 0.2447, 0.2502, 0.0942], ["Ge", 0.997, 0.5003, 0.09], ["Ge", 0.2442, 0.7525, 0.091], ["Ge", 0.5045, 0.9964, 0.0939], ["Ge", 0.7462, 0.2519, 0.0923], ["Ge", 0.5003, 0.4997, 0.0903], ["Ge", 0.7526, 0.7455, 0.0909], ["Ge", 0.3694, 0.1187, 0.0516], ["Ge", 0.3612, 0.6186, 0.0434], ["Ge", 0.8578, 0.1127, 0.046], ["Ge", 0.8791, 0.6266, 0.0379], ["Si", 0.1222, 0.3713, 0.0454], ["Si", 0.1286, 0.8875, 0.0442], ["Si", 0.628, 0.3729, 0.0432], ["Si", 0.6222, 0.8676, 0.0469], ["Si", 0.278, 0.986, 0.001], ["Si", 0.2585, 0.4707, 0.9994], ["Si", 0.7558, 0.9677, 0.001], ["Si", 0.7251, 0.5192, 0.9986], ["Ge", 0.0004, 0.2259, 0.0042], ["Ge", 0.9898, 0.79, 0.9945], ["Ge", 0.4673, 0.2632, 0.0062], ["Ge", 0.4762, 0.7631, 0.0012], ["O", 0.1141, 0.8627, 0.8327], ["O", 0.4332, 0.2545, 0.7941], ["O", 0.2471, 0.0597, 0.9569], ["O", 0.6883, 0.4751, 0.757], ["Hf", 0.7216, 0.3018, 0.7366], ["Hf", 0.6557, 0.5643, 0.8148], ["Hf", 0.7302, 0.6771, 0.7242], ["Hf", 0.0705, 0.0801, 0.6199], ["O", 0.4352, 0.4849, 0.9091], ["O", 0.554, 0.6887, 0.5939], ["O", 0.5259, 0.4292, 0.5231], ["Hf", 0.4401, 0.8307, 0.7625], ["O", 0.4783, 0.9706, 0.52], ["O", 0.8009, 0.378, 0.6755], ["O", 0.703, 0.8498, 0.7162], ["O", 0.948, 0.0494, 0.5225], ["Hf", 0.7755, 0.1589, 0.6283], ["Hf", 0.3362, 0.8882, 0.6408], ["O", 0.2054, 0.1661, 0.7544], ["O", 0.0129, 0.1811, 0.95], ["O", 0.458, 0.9937, 0.9022], ["O", 0.8099, 0.9474, 0.7892], ["O", 0.2686, 0.8967, 0.7675], ["O", 0.5179, 0.0161, 0.7549], ["O", 0.0439, 0.9789, 0.7517], ["Hf", 0.9403, 0.479, 0.7036], ["O", 0.1938, 0.5129, 0.9538], ["O", 0.8489, 0.1376, 0.7457], ["O", 0.3022, 0.4261, 0.7379], ["O", 0.6279, 0.4452, 0.868], ["Hf", 0.6117, 0.1337, 0.9171], ["O", 0.0188, 0.4084, 0.5156], ["O", 0.5005, 0.9806, 0.6293], ["O", 0.3596, 0.5829, 0.6774], ["O", 0.5337, 0.8813, 0.8218], ["O", 0.4485, 0.8598, 0.6972], ["O", 0.3129, 0.7415, 0.6017], ["O", 0.5141, 0.3634, 0.7112], ["O", 0.1474, 0.0553, 0.8773], ["O", 0.4387, 0.2124, 0.5868], ["O", 0.2946, 0.3101, 0.5073], ["O", 0.3262, 0.754, 0.8606], ["Hf", 0.0234, 0.1945, 0.8819], ["O", 0.3419, 0.669, 0.7664], ["O", 0.4715, 0.1869, 0.955], ["O", 0.9532, 0.8157, 0.699], ["O", 0.3684, 0.879, 0.9899], ["Hf", 0.3561, 0.2515, 0.737], ["O", 0.3378, 0.062, 0.8318], ["O", 0.9752, 0.9322, 0.6108], ["O", 0.5631, 0.6823, 0.7599], ["O", 0.6331, 0.6307, 0.4921], ["Hf", 0.4395, 0.3903, 0.8512], ["O", 0.4235, 0.148, 0.6884], ["O", 0.0096, 0.1188, 0.6794], ["O", 0.9934, 0.3828, 0.9001], ["Hf", 0.1201, 0.8237, 0.7334], ["O", 0.6045, 0.6896, 0.8686], ["O", 0.6226, 0.1401, 0.4855], ["O", 0.0756, 0.5698, 0.6729], ["O", 0.8971, 0.5979, 0.7484], ["O", 0.8609, 0.256, 0.8537], ["Hf", 0.9349, 0.6496, 0.8149], ["O", 0.7566, 0.5033, 0.9446], ["O", 0.7168, 0.2678, 0.9248], ["O", 0.923, 0.859, 0.4652], ["Hf", 0.1974, 0.6632, 0.5564], ["Hf", 0.0259, 0.2043, 0.7391], ["Hf", 0.6987, 0.4885, 0.6383], ["O", 0.4891, 0.4932, 0.8014], ["Hf", 0.8064, 0.3922, 0.8901], ["O", 0.6673, 0.2056, 0.7902], ["O", 0.9276, 0.1938, 0.5958], ["O", 0.8598, 0.8804, 0.9833], ["Hf", 0.173, 0.0246, 0.806], ["O", 0.9148, 0.0398, 0.8752], ["O", 0.7437, 0.5218, 0.5753], ["Hf", 0.232, 0.6541, 0.8194], ["O", 0.7431, 0.8296, 0.518], ["O", 0.7126, 0.0601, 0.5823], ["O", 0.0934, 0.6836, 0.7757], ["O", 0.6683, 0.06, 0.8558], ["O", 0.095, 0.1743, 0.4815], ["O", 0.8038, 0.7732, 0.5963], ["O", 0.0475, 0.8003, 0.9399], ["O", 0.6455, 0.1895, 0.6831], ["Hf", 0.2967, 0.3121, 0.5719], ["Hf", 0.4684, 0.5363, 0.7329], ["O", 0.1421, 0.2227, 0.5757], ["O", 0.4986, 0.7374, 0.9415], ["Hf", 0.986, 0.2363, 0.5323], ["Hf", 0.5188, 0.0961, 0.8152], ["Hf", 0.8184, 0.1123, 0.8162], ["O", 0.4786, 0.217, 0.873], ["O", 0.2899, 0.5114, 0.5765], ["Hf", 0.5771, 0.5741, 0.9216], ["O", 0.2122, 0.2799, 0.888], ["Hf", 0.688, 0.6847, 0.5542], ["Hf", 0.5761, 0.002, 0.6891], ["O", 0.8997, 0.346, 0.751], ["O", 0.085, 0.353, 0.7043], ["Mg", 0.6744, 0.3678, 0.5479], ["O", 0.6853, 0.0216, 0.9596], ["O", 0.6056, 0.5889, 0.6849], ["O", 0.205, 0.8249, 0.6785], ["O", 0.3059, 0.3441, 0.644], ["Hf", 0.2167, 0.4627, 0.6813], ["O", 0.1344, 0.6143, 0.4896], ["O", 0.079, 0.5918, 0.8557], ["O", 0.8288, 0.5216, 0.8408], ["Hf", 0.4689, 0.8259, 0.8818], ["Hf", 0.5013, 0.2739, 0.6472], ["Mg", 0.5356, 0.0563, 0.5705], ["O", 0.36, 0.3727, 0.99], ["Hf", 0.4211, 0.592, 0.6152], ["Hf", 0.945, 0.7553, 0.6326], ["O", 0.8878, 0.785, 0.8572], ["Hf", 0.1545, 0.4562, 0.8935], ["O", 0.6025, 0.5943, 0.9903], ["O", 0.764, 0.0157, 0.6709], ["O", 0.6713, 0.2998, 0.6095], ["Hf", 0.8589, 0.9594, 0.7242], ["Mg", 0.7229, 0.8439, 0.83], ["O", 0.0511, 0.69, 0.5868], ["O", 0.2338, 0.0173, 0.6215], ["Hf", 0.011, 0.8907, 0.8839], ["O", 0.2615, 0.7863, 0.5158], ["O", 0.76, 0.7044, 0.7938], ["O", 0.805, 0.2833, 0.5132], ["O", 0.8312, 0.6096, 0.6647], ["O", 0.028, 0.1558, 0.8097], ["O", 0.2775, 0.4854, 0.8423], ["Hf", 0.318, 0.1199, 0.8991], ["O", 0.5205, 0.448, 0.6238], ["Mg", 0.8356, 0.9385, 0.5608]]}, "definitions": "The barrier for holes is the channel's valence edge less the insulator's, and that for electrons is the insulator's conduction edge less the channel's. By our own rule, the glass's valence edge passes over one filled level for every 20 anions, which in oxides usually puts it 0.2 to 0.7 eV under the highest, and with nitrogen can put it further. Its conduction edge passes over up to as many empty levels that are spread over fewer than ten atoms.", "run_times": ["r²SCAN and HSE06 on the channel's crystal in our DFT code (8 atoms): 227 s on 16 vCPUs (AMD EPYC).", "melt, quench and vibrations of the glass with PET-MAD, 6 runs (104 atoms): 1,799 to 2,653 s each on 4 vCPUs (AMD EPYC).", "r²SCAN relaxation of the glass in our DFT code, 6 runs (104 atoms): 200 to 712 s each on 16 vCPUs (AMD EPYC).", "levels of the glass in our DFT code, once with HSE06 and twice with dielectric-dependent PBE0, 6 runs (104 atoms): 451 to 629 s each on 16 vCPUs (AMD EPYC).", "melt and quench of the insulator on the channel with PET-MAD, 10 runs (223 atoms): 911 to 1,420 s each on 16 vCPUs (AMD EPYC, Intel Xeon).", "r²SCAN relaxation of the stack in our DFT code, 10 runs (223 atoms): 281 to 754 s each on 16 vCPUs (Intel Xeon)."]}